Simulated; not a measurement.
{"formula": "Mg6NiCu", "space_group": "Amm2", "property": "Bader charges", "method": {"name": "r²SCAN, with Bader's analysis of the density", "program": "our DFT code", "known_error": "In our tests on over 100 crystals, our DFT code's and VASP's mean charges of an element differed by 0.01 e in the median, and by about 0.3 e at most, in perchlorates, where our DFT code's match a calculation with all the electrons."}, "notes": ["A Bader charge is not an oxidation state: in a salt it's usually smaller, and in an alloy it also counts how the atoms share the space.", "Our own script averages the atoms' charges, and gives any maximum of the density on a bond between two like atoms of a non-metal or metalloid to those atoms.", "Electrons between the atoms, as in an electride, count as an atom's unless the density has a maximum there."], "caution": "Some of these results are doubtful; see the notes after them.", "structure": {"cell": {"a": 4.447, "b": 6.96, "c": 9.343}, "sites": [["Mg", "2a", 0, 0, 0], ["Mg", "2b", 0.5, 0, 0.2527], ["Mg", "4d", 0, 0.2163, 0.7395], ["Mg", "4e", 0.5, 0.2107, 0.5108], ["Ni", "2a", 0, 0, 0.4566], ["Cu", "2b", 0.5, 0, 0.7917]], "relaxed_in": "r²SCAN", "starting_structure": "a calculated one from the Alexandria database"}, "values": {"mean_charges_e": {"Mg": null, "Ni": -3.37, "Cu": -2.81}, "mean_basin_volumes_Å3": {"Mg": 9.3, "Ni": 41.3, "Cu": 37.9}, "electrons_outside_the_atoms_per_formula_unit": null}, "ground_state": {"method": "r²SCAN", "program": "our DFT code", "energy_above_hull_meV_per_atom": 97, "magnetic_order": "none"}, "notes_on_the_results": {"notes": ["The density has maxima away from the nuclei, whose 1.03 electrons per formula unit belong to no atom.", "Some are so faint that a small change of the density could remove them. Mg has +1.20 e with them and about +1.03 without, so its charge is not settled.", "The basins leave out 6% of the cell, where the density is under 0.001 electrons per bohr³ or belongs to no atom."]}, "run_times": {"this_property": ["Our DFT code, r²SCAN single point with Bader charges (8 atoms, 588 k-points): 64 s on 4 vCPUs (Intel Xeon)."]}}